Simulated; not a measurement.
{"material": "amorphous SiO₂/largely crystalline HfO₂ with an oxide layer of 75% Al and 25% Ho", "family": "dipole layers between amorphous silica and largely crystalline hafnia", "design": {"dopant": "Al", "codopant": "Ho", "share": 25}, "added_cations_1e14_per_cm2": {"Al": 5.44, "Ho": 1.81}, "method": "Learned potentials made this structure. NEP89 quenched the two films, and PET-MAD relaxed them, and then, with every mass set to 25 u, melted the middle of the stack at 5000 K, held it at 3200 K for 4.5 ps, cooled it to 1400 K in 9 ps and then to 100 K, and relaxed it. r²SCAN in our DFT code at 500 eV (PAW, Γ point, dipole correction) then relaxed it for up to 12 steps, towards 0.12 eV/Å. Atoms tagged 0 stayed where the potentials put them, and those tagged 2 moved as one body. The undoped stacks' and crystalline oxides' values were calculated beforehand in our DFT code, with the same PAW files. A threshold shift is the vacuum step of a blank, which is the same stack with a layer of HfO₂, less this stack's. The learned potential is poor for open 4f shells, so it melted Y in place of Ho, and only the DFT relaxation tells the two apart. There Ho is trivalent, with its 4f electrons held in the core, so their levels are left out of the gap.", "check_against_measurements": "This method missed its check: for six elements, differences between mean shifts were 0.32 V off, where 0.25 was allowed and predicting no change gives 0.44. That supports a large change's direction, and not its size. The other quantities are unchecked. Measured with Al alone, in other stacks: +40 mV for each 10¹⁴/cm² (Suarez-Segovia et al., IEEE Electron Device Letters), and +0.12 V for 0.56 nm of its oxide (Zheng et al., IEEE Transactions on Electron Devices, 2022). No measured shift was compared for Ho.", "limits": "There is no silicon channel, gate metal or fixed charge, and the layer was put at the interface by hand. The potentials have no explicit long-range electrostatics. PET-MAD's energies favour large dipoles more than r²SCAN's do, so it probably exaggerates differences between layers. The slab's free faces can set its gap. The melt's height is fixed by an assumed volume for each oxide, which the added thickness mostly repeats.", "note": "This is one small glass. Its step scatters from glass to glass by 0.6 to 1.2 V, depending on the layer, so only the mean of many is a prediction. A state's shares are as our DFT code divides it among the atoms, and another division would give other shares.", "caution": "Some of these results are doubtful; see the notes after them.", "zero_of_the_shifts": "The blank only adds HfO₂ to HfO₂, which should shift nothing, yet its vacuum step lies 0.26 ± 0.05 V from that of the stack with no layer, for an unknown cause. So the zero of these shifts is unsure by about that much, and those from the blank were mostly more negative than the measured ones.", "threshold_shift_of_all_cells_V": {"mean": 0.084, "standard_error": 0.072, "cells": 127, "mean_from_the_stack_with_no_layer": 0.348}, "r2SCAN": {"vacuum_step_hafnia_less_silica_eV": -2.133, "slab_gap_eV": 3.646, "highest_filled_state_shares": {"O": 0.92, "Si": 0.0, "Hf": 0.0, "Ho": 0.05, "Al": 0.02}, "lowest_empty_state_shares": {"O": 0.4, "Si": 0.0, "Hf": 0.6, "Ho": 0.0, "Al": 0.0}, "threshold_shift_V": 0.443, "largest_force_left_eV_per_angstrom": 0.604, "dopants": {"Al": {"effective_coordination_number": 4.09, "oxygen_bond_angstrom": 1.783, "share_of_its_oxygens_on_Si": 0.4, "share_of_its_oxygens_on_Hf": 0.45}, "Ho": {"effective_coordination_number": 3.74, "oxygen_bond_angstrom": 2.172, "share_of_its_oxygens_on_Si": 0.67, "share_of_its_oxygens_on_Hf": 0.11}}, "Si_O_Si_bridges": 41, "oxygens_on_one_Si": 14, "O_O_bonds": 0}, "structure_from_the_learned_potentials": {"cell_angstrom": [10.5, 10.5, 29.0], "elements": "O O O O O O O O O Si O O Si Si O Si Si Si O O O O O O O Si O O O O O Si O O O O O O O O O O Si Si Si O Si O O O Si O O O Si Si O O Si Si Si O Si O Si Si O O Si O Si Si O Hf O O O O O O O Hf Hf O O O Hf Hf O Hf O O O Hf Hf O Hf O O O Hf O O O O O O Hf O O O O Hf O O Hf O Hf Hf O O O O Hf O Hf O O O O O Hf O Hf Hf O Hf Hf O Hf O Hf O O O O O Ho Al Ho Al Al Al Al O O O O O O O O Al O", "tags": "10010001001010111010110111011000110111100011001000000010111011111011000022212112122111212112221111111212121121222111112212211211122222122122212211111111111111111111", "positions_angstrom": [[2.174, 2.013, 10.597], [7.977, 2.748, 7.096], [0.426, 9.484, 7.678], [1.236, 10.186, 11.428], [2.584, 2.646, 5.968], [4.185, 0.449, 6.43], [9.515, 9.741, 5.492], [1.774, 5.652, 10.235], [2.039, 4.202, 7.995], [7.746, 1.691, 8.291], [2.275, 7.531, 12.155], [6.371, 1.012, 7.835], [3.244, 1.753, 9.404], [0.568, 9.525, 6.052], [6.752, 9.243, 13.587], [5.051, 4.382, 9.542], [1.318, 6.323, 11.663], [9.56, 9.828, 8.466], [5.812, 8.965, 10.982], [1.297, 8.131, 5.554], [8.365, 6.395, 10.256], [4.263, 3.005, 9.039], [8.597, 4.931, 5.854], [10.49, 7.146, 11.321], [7.671, 2.11, 9.858], [2.834, 9.634, 14.9], [0.085, 3.268, 6.466], [6.496, 6.85, 12.89], [8.238, 8.377, 11.853], [8.351, 9.051, 7.71], [9.152, 0.88, 8.296], [5.559, 10.349, 7.088], [1.698, 8.887, 15.96], [1.052, 5.431, 12.973], [2.138, 6.81, 7.73], [3.96, 8.451, 15.19], [9.574, 9.045, 9.856], [7.847, 0.723, 12.125], [4.376, 0.671, 9.909], [9.245, 4.48, 8.438], [2.243, 1.184, 8.121], [7.773, 6.522, 7.806], [9.178, 7.75, 10.734], [4.272, 3.852, 15.652], [9.147, 3.828, 6.93], [1.614, 5.299, 5.672], [7.416, 0.262, 13.608], [8.038, 7.598, 5.469], [1.598, 0.23, 5.719], [6.657, 4.666, 9.065], [1.607, 3.85, 6.476], [4.051, 5.562, 8.988], [10.165, 6.702, 6.834], [6.602, 9.758, 5.948], [8.455, 2.023, 11.311], [1.216, 6.734, 6.395], [1.278, 1.809, 13.123], [2.885, 9.667, 13.262], [4.711, 9.584, 9.888], [2.69, 1.112, 6.551], [6.672, 8.327, 12.21], [2.855, 3.396, 15.148], [2.407, 9.11, 11.817], [3.337, 8.966, 10.466], [1.06, 1.327, 11.612], [8.066, 5.465, 8.986], [5.094, 4.395, 11.137], [10.054, 1.744, 11.11], [8.619, 6.443, 6.433], [5.19, 9.317, 8.319], [2.451, 5.576, 8.743], [8.099, 9.102, 6.099], [5.612, 3.981, 21.714], [4.143, 7.481, 23.101], [2.847, 2.234, 23.476], [4.279, 5.526, 19.278], [5.289, 9.231, 23.527], [4.348, 9.117, 19.873], [6.669, 3.919, 18.146], [8.142, 3.982, 21.524], [5.096, 2.678, 16.58], [6.729, 5.731, 22.005], [1.478, 2.234, 22.001], [1.474, 0.505, 18.007], [9.922, 7.572, 14.388], [1.912, 7.351, 17.98], [1.479, 9.233, 21.999], [0.467, 5.718, 18.056], [0.04, 2.231, 23.528], [0.65, 9.115, 17.948], [7.014, 7.742, 17.85], [2.848, 9.236, 23.474], [2.846, 5.737, 23.475], [4.142, 0.481, 23.104], [8.269, 4.046, 19.415], [6.987, 2.235, 19.902], [2.999, 3.93, 19.466], [7.175, 5.662, 16.283], [9.853, 7.464, 17.709], [5.486, 3.866, 14.498], [5.616, 9.323, 18.328], [2.892, 7.483, 21.517], [9.567, 9.377, 19.313], [5.287, 5.73, 23.527], [6.67, 0.658, 18.005], [8.097, 5.734, 23.48], [4.146, 0.007, 17.782], [3.055, 0.44, 19.337], [0.362, 3.984, 21.715], [7.068, 9.307, 19.864], [0.363, 7.483, 21.714], [0.041, 9.233, 23.527], [9.393, 7.482, 23.107], [4.253, 2.339, 19.193], [9.497, 2.343, 19.444], [2.954, 7.101, 16.215], [1.643, 3.949, 17.952], [5.925, 5.915, 17.884], [4.141, 3.98, 23.105], [8.143, 0.483, 21.522], [4.476, 7.557, 17.749], [8.099, 2.234, 23.482], [8.144, 7.482, 21.522], [0.449, 2.235, 18.011], [1.736, 5.728, 19.861], [6.73, 2.233, 22.007], [1.786, 9.14, 19.724], [2.791, 0.667, 15.302], [7.962, 2.708, 15.776], [2.892, 0.483, 21.518], [5.614, 0.483, 21.714], [9.395, 0.481, 23.105], [0.364, 0.483, 21.71], [1.478, 5.734, 22.001], [3.264, 7.379, 19.511], [5.289, 2.232, 23.531], [6.73, 9.232, 22.004], [8.292, 0.572, 19.301], [5.616, 7.482, 21.713], [9.392, 3.982, 23.108], [8.098, 9.235, 23.479], [8.449, 7.579, 19.328], [2.89, 3.983, 21.52], [0.04, 5.733, 23.529], [9.497, 4.2, 17.532], [7.004, 5.888, 19.738], [9.523, 5.74, 19.547], [6.474, 4.636, 12.608], [6.29, 2.435, 15.261], [8.0, 7.31, 14.791], [0.2, 6.0, 14.412], [5.83, 2.287, 18.343], [1.828, 2.016, 14.75], [9.22, 1.366, 15.797], [8.649, 0.213, 14.66], [9.146, 5.165, 14.722], [1.243, 5.972, 15.922], [8.069, 3.354, 12.119], [0.343, 2.12, 15.856], [6.221, 1.169, 14.167], [4.253, 5.317, 16.41], [1.754, 2.21, 19.855], [8.429, 4.412, 16.095], [9.396, 0.737, 17.461]]}, "structure_after_r2SCAN": {"cell_angstrom": [10.5, 10.5, 29.0], "elements": "O O O O O O O O O Si O O Si Si O Si Si Si O O O O O O O Si O O O O O Si O O O O O O O O O O Si Si Si O Si O O O Si O O O Si Si O O Si Si Si O Si O Si Si O O Si O Si Si O Hf O O O O O O O Hf Hf O O O Hf Hf O Hf O O O Hf Hf O Hf O O O Hf O O O O O O Hf O O O O Hf O O Hf O Hf Hf O O O O Hf O Hf O O O O O Hf O Hf Hf O Hf Hf O Hf O Hf O O O O O Ho Al Ho Al Al Al Al O O O O O O O O Al O", "tags": "10010001001010111010110111011000110111100011001000000010111011111011000022212112122111212112221111111212121121222111112212211211122222122122212211111111111111111111", "positions_angstrom": [[2.304, 2.524, 10.362], [7.977, 2.748, 7.096], [0.426, 9.484, 7.678], [1.323, 10.732, 10.988], [2.584, 2.646, 5.968], [4.185, 0.449, 6.43], [9.515, 9.741, 5.492], [1.764, 5.746, 10.176], [2.039, 4.202, 7.995], [7.746, 1.691, 8.291], [1.591, 8.086, 11.6], [6.371, 1.012, 7.835], [3.298, 1.915, 9.247], [0.568, 9.525, 6.052], [7.009, 9.599, 13.515], [5.047, 4.352, 9.442], [1.256, 6.513, 11.49], [9.56, 9.828, 8.466], [6.048, 9.434, 10.901], [1.297, 8.131, 5.554], [8.022, 6.464, 10.271], [4.377, 3.037, 8.718], [8.597, 4.931, 5.854], [10.139, 6.585, 11.292], [7.668, 2.218, 9.806], [3.07, 10.209, 14.53], [0.085, 3.268, 6.466], [6.118, 7.244, 12.653], [8.316, 8.31, 11.999], [8.351, 9.051, 7.71], [9.152, 0.88, 8.296], [5.559, 10.349, 7.088], [2.059, 9.543, 15.695], [1.606, 5.85, 12.91], [2.138, 6.81, 7.73], [4.274, 9.09, 14.751], [9.581, 8.907, 9.844], [8.184, 0.966, 12.026], [4.367, 0.84, 9.855], [9.245, 4.48, 8.438], [2.243, 1.184, 8.121], [7.773, 6.522, 7.806], [9.098, 7.653, 10.746], [4.698, 4.457, 15.239], [9.147, 3.828, 6.93], [1.614, 5.299, 5.672], [7.691, 0.613, 13.516], [8.038, 7.598, 5.469], [1.598, 0.23, 5.719], [6.657, 4.666, 9.065], [1.607, 3.85, 6.476], [4.051, 5.562, 8.988], [10.165, 6.702, 6.834], [6.602, 9.758, 5.948], [8.554, 2.335, 11.186], [1.216, 6.734, 6.395], [1.438, 2.292, 12.835], [2.766, 9.967, 12.959], [4.807, 9.785, 9.854], [2.69, 1.112, 6.551], [6.679, 8.653, 12.182], [3.272, 3.974, 14.776], [2.289, 9.52, 11.49], [3.495, 9.092, 10.454], [1.165, 1.851, 11.325], [8.066, 5.465, 8.986], [5.013, 4.27, 11.034], [10.155, 2.274, 10.876], [8.619, 6.443, 6.433], [5.19, 9.317, 8.319], [2.451, 5.576, 8.743], [8.099, 9.102, 6.099], [6.133, 4.665, 21.304], [4.663, 8.166, 22.691], [3.368, 2.919, 23.066], [4.771, 6.191, 18.828], [5.81, 9.915, 23.117], [4.876, 9.796, 19.448], [7.178, 4.586, 17.718], [8.663, 4.667, 21.114], [5.558, 3.345, 16.195], [7.25, 6.415, 21.595], [1.999, 2.918, 21.591], [1.936, 1.175, 17.638], [10.536, 8.172, 14.12], [2.423, 8.009, 17.635], [2.0, 9.917, 21.589], [0.972, 6.378, 17.717], [0.561, 2.915, 23.118], [1.145, 9.77, 17.598], [7.515, 8.409, 17.43], [3.369, 9.92, 23.064], [3.367, 6.422, 23.065], [4.663, 1.165, 22.694], [8.768, 4.712, 19.008], [7.475, 2.928, 19.496], [3.502, 4.593, 19.059], [7.638, 6.296, 15.854], [10.352, 8.118, 17.359], [5.88, 4.421, 14.057], [6.115, 10.01, 17.888], [3.413, 8.167, 21.107], [10.048, 10.051, 18.945], [5.808, 6.415, 23.116], [7.137, 1.348, 17.614], [8.618, 6.418, 23.07], [4.599, 0.656, 17.354], [3.549, 1.123, 18.918], [0.883, 4.668, 21.305], [7.558, 9.983, 19.45], [0.884, 8.168, 21.304], [0.562, 9.917, 23.117], [9.914, 8.167, 22.697], [4.755, 3.006, 18.791], [9.998, 3.012, 19.093], [3.469, 7.717, 15.871], [2.116, 4.597, 17.579], [6.434, 6.583, 17.452], [4.662, 4.665, 22.695], [8.663, 1.167, 21.112], [4.98, 8.223, 17.309], [8.62, 2.919, 23.071], [8.665, 8.166, 21.112], [0.91, 2.897, 17.628], [2.254, 6.388, 19.478], [7.251, 2.917, 21.596], [2.309, 9.814, 19.351], [3.187, 1.262, 14.801], [8.397, 3.312, 15.346], [3.413, 1.168, 21.108], [6.135, 1.167, 21.304], [9.916, 1.166, 22.695], [0.884, 1.167, 21.3], [1.998, 6.419, 21.591], [3.795, 8.059, 19.115], [5.81, 2.916, 23.121], [7.251, 9.917, 21.594], [8.771, 1.245, 18.913], [6.137, 8.166, 21.303], [9.913, 4.666, 22.698], [8.619, 9.92, 23.069], [8.94, 8.254, 18.921], [3.411, 4.667, 21.11], [0.56, 6.417, 23.119], [9.955, 4.846, 17.164], [7.497, 6.559, 19.317], [10.013, 6.404, 19.19], [6.552, 5.143, 12.048], [6.717, 3.038, 14.832], [8.617, 7.872, 14.414], [0.737, 6.576, 14.238], [6.319, 2.975, 17.926], [2.195, 2.627, 14.361], [9.63, 1.949, 15.437], [8.95, 0.616, 14.543], [9.669, 5.797, 14.443], [1.76, 6.576, 15.691], [8.083, 3.655, 11.962], [0.75, 2.732, 15.49], [6.532, 1.568, 14.046], [4.708, 5.94, 15.979], [2.261, 2.887, 19.464], [8.863, 5.006, 15.733], [9.838, 1.426, 17.12]]}, "notes_on_the_results": {"known_limit": "Where our DFT code holds a lanthanide's 4f shell in the core, it uses pslibrary's PAW files with an added f projector. That projector was set by agreement with VASP, so a repeat in VASP isn't wholly independent. "}, "run_times": ["melt and quench of 2 cells with the learned potential PET-MAD, 64 runs (164 atoms): 3,241 to 6,886 s each on 4 vCPUs (AMD EPYC, Intel Xeon).", "r²SCAN relaxation in our DFT code, 128 runs (164 atoms): 120 to 968 s each on 16 vCPUs (AMD EPYC, Intel Xeon).", "HSE06 single point in our DFT code, 4 runs (164 atoms): 566 to 756 s each on 16 vCPUs (AMD EPYC, Intel Xeon)."]}